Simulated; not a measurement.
{"formula": "SrCaPb2Cl8", "space_group": "P2/m", "property": "Bader charges", "method": {"name": "r²SCAN+rVV10, with Bader's analysis of the density", "program": "our DFT code", "known_error": "In our tests on over 100 crystals, our DFT code's and VASP's mean charges of an element differed by 0.01 e in the median, and by about 0.3 e at most, in perchlorates, where our DFT code's match a calculation with all the electrons."}, "notes": ["A Bader charge is not an oxidation state: in a salt it's usually smaller, and in an alloy it also counts how the atoms share the space.", "Our own script averages the atoms' charges, and gives any maximum of the density on a bond between two like atoms of a non-metal or metalloid to those atoms.", "The values leave out spin–orbit coupling.", "The remaining notes are on the crystal's structure and ground state.", "Without spin–orbit coupling, the gap in r²SCAN+rVV10 of a halide of Tl or Pb is typically about 10% too narrow.", "With spin–orbit coupling a gap in r²SCAN+rVV10 is usually too narrow, so it needn't be nearer the real one than the gap without."], "structure": {"cell": {"a": 6.468, "b": 8.672, "c": 6.531, "beta": 90.12}, "sites": [["Sr", "1a", 0, 0, 0], ["Ca", "1b", 0, 0.5, 0], ["Pb", "2l", 0.5, 0.2557, 0.5], ["Cl", "2m", 0.2512, 0, 0.6387], ["Cl", "2n", 0.2408, 0.5, 0.6553], ["Cl", "4o", 0.2404, 0.2616, 0.1402]], "relaxed_in": "r²SCAN+rVV10", "starting_structure": "a calculated one from the Alexandria database"}, "values": {"mean_charges_e": {"Sr": 1.64, "Ca": 1.61, "Pb": 1.36, "Cl": -0.75}, "mean_basin_volumes_Å3": {"Sr": 19.1, "Ca": 13.3, "Pb": 24.2, "Cl": 34.9}}, "ground_state": {"method": "r²SCAN+rVV10", "program": "our DFT code", "energy_above_hull_meV_per_atom": 64, "magnetic_order": "none"}, "run_times": {"this_property": ["Our DFT code, r²SCAN+rVV10 single point with Bader charges (12 atoms, 96 k-points): 12 s on 16 vCPUs (Intel Xeon)."]}}